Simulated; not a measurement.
{"formula": "ZrNiAs", "space_group": "Pnma", "property": "plasma frequency and Fermi velocity", "method": {"name": "r²SCAN", "program": "The DFT code and BoltzTraP2 26.3.1", "known_error": "In our tests on 28 metals, its plasma frequencies missed the measured ones by 13% in the median and were mostly too high, most of all in the magnets Fe and FeSn, at 1.7 and 2.6 times the measured."}, "notes": ["BoltzTraP2 interpolated the bands from 495 irreducible k-points. The sums over the Fermi surface are at 300 K, without spin–orbit coupling. The plasma frequency is Drude's, unscreened. All electrons are taken to have one mean free path λ, which isn't calculated. Correlations that make electrons heavier are left out."], "values": {"plasma_frequency_eV": 2.7, "rms_fermi_velocity_1e5_m_per_s": 3.11, "resistivity_times_mean_free_path_1e-16_ohm_m2": 21.8, "lowest_plasma_frequency_eV": 2.33, "highest_plasma_frequency_eV": 3.22, "resistivity_times_mean_free_path_along_best_axis_1e-16_ohm_m2": 15.8, "resistivity_times_mean_free_path_along_worst_axis_1e-16_ohm_m2": 27.8}, "structure": {"cell": {"a": 6.497, "b": 3.879, "c": 7.29}, "sites": [["Zr", "4c", 0.0117, 0.25, 0.1877], ["Ni", "4c", 0.1655, 0.25, 0.575], ["As", "4c", 0.284, 0.25, 0.8955]], "relaxed_in": "r²SCAN", "starting_structure": "a calculated one from the Materials Project"}, "ground_state": {"method": "r²SCAN", "program": "dft", "energy_above_hull_meV_per_atom": 2, "magnetic_order": "none"}, "notes_on_the_results": {"notes": ["The plasma frequency is 3.22 eV along a, 2.46 along c and 2.33 along b, with a root mean square of 2.70. On their own k-mesh, these sums have 0.44 states per eV and atom at the Fermi level.", "The resistivity times λ is 15.8 × 10⁻¹⁶ Ω m² along a, 26.3 along c and 27.8 along b, with a harmonic mean of 21.8."]}, "run_times": {"this_property": ["r²SCAN single point with band energies, 5 runs (12 atoms, 240 k-points): from 11 s (bands at 84 k-points) to 22 s (bands at 320 k-points) on 16 vCPUs (AMD EPYC), summing to 88 s.", "BoltzTraP2, band interpolation and Boltzmann transport, 3 runs (12 atoms, 5 bands): from 2 s (84 irreducible k-points) to 4 s (495 irreducible k-points) on 4 vCPUs (AMD EPYC), summing to 9 s.", "Together these used 24 vCPU-minutes."]}}